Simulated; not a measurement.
{"formula": "SiOCl2", "space_group": "P-1", "property": "Bader charges", "method": {"name": "r²SCAN+rVV10, with Bader's analysis of the density", "program": "our DFT code", "known_error": "In our tests on over 100 crystals, our DFT code's and VASP's mean charges of an element differed by 0.01 e in the median, and by about 0.3 e at most, in perchlorates, where our DFT code's match a calculation with all the electrons."}, "notes": ["A Bader charge is not an oxidation state: in a salt it's usually smaller, and in an alloy it also counts how the atoms share the space.", "Our own script averages the atoms' charges, and gives any maximum of the density on a bond between two like atoms of a non-metal or metalloid to those atoms.", "The remaining notes are on the crystal's structure and ground state.", "In a crystal of molecules, the gap in r²SCAN+rVV10 was typically 35 to 45% narrower than by G₀W₀ in our tests."], "structure": {"cell": {"a": 5.906, "b": 8.032, "c": 8.078, "alpha": 77.87, "beta": 81.7, "gamma": 72.67}, "sites": [["Si", "2i", 0.0241, 0.3234, 0.2529], ["Si", "2i", 0.1152, 0.6859, 0.1135], ["O", "2i", 0.043, 0.6891, 0.9289], ["O", "2i", 0.1078, 0.5007, 0.2354], ["Cl", "2i", 0.1185, 0.1132, 0.7852], ["Cl", "2i", 0.265, 0.6663, 0.578], ["Cl", "2i", 0.2921, 0.111, 0.3325], ["Cl", "2i", 0.4471, 0.7149, 0.0945]], "relaxed_in": "r²SCAN+rVV10", "starting_structure": "a measured one from the Crystallography Open Database"}, "values": {"mean_charges_e": {"Si": 3.22, "O": -1.68, "Cl": -0.77}, "mean_basin_volumes_Å3": {"Si": 3.3, "O": 17.5, "Cl": 33.3}}, "ground_state": {"method": "r²SCAN+rVV10", "program": "our DFT code", "energy_above_hull_meV_per_atom": 16, "magnetic_order": "none"}, "notes_on_the_results": {"notes": ["The remaining notes are on the crystal's structure and ground state.", "An estimate puts this formula's other structure higher. It rests on a stored DFT result in our DFT code's r²SCAN+D4, shifted by a fit to the scale of our DFT code's r²SCAN+rVV10. Only the shift depends on a structure that a learned potential relaxed."]}, "run_times": {"this_property": ["Our DFT code, r²SCAN+rVV10 single point with Bader charges (16 atoms, 112 k-points): 17 s on 16 vCPUs (Intel Xeon)."]}}